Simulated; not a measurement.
{"series": "Binding of C₄H₄NO₂⁻, to give M(III) with 1 × succinimidate, at a net charge of +2", "what_changes": "the element M", "about": "These values are gathered from the members' own records, and the series may have further members that aren't given here. A pair of members is compared in the methods that have both. The methods disagree on it if two put it in opposite orders, each by more than any stated margin, and it's otherwise too close to tell if one is within that margin. Signs are counted likewise. A percentage is null where the mean size is within the margin. Agreement between methods doesn't show that they're right.", "quantities": [{"quantity": "log₁₀ K of binding, with 12 outer waters", "methods_and_checks": ["Single points in def2-TZVPD and SMD water, with any CCSD(T) in a local approximation (DLPNO) and near its basis limit, on B3LYP-D4's structures and vibrations of the lowest forms that a learned potential proposed, at 25 °C. Any CCSD(T) has ωB97M-V's outer waters. All methods share their arrangements, which scatter by about 6 kJ/mol a solute, so small differences between members may be chance. Against 553 binding constants that were measured, or follow from measured constants, ωB97M-V's values with 12 outer waters were 2.5 powers of ten off on average (50% of their mean size), with a mean error of +1.8. The other methods' average misses were: PBE0-D3(BJ) 3.3, r²SCAN-D4 2.9, CCSD(T) 2.5 (on 131). Between like-charged cases that differ only in the ion or the ligand, the 2741 changes were off by 67% of their measured mean size, and 92% of the 1754 of a power of ten or more had the right sign. Within one oxidation state, the 2708 changes were off by 67% of their measured mean size, and 92% of the 1736 of a power of ten or more had the right sign. The check of ωB97M-V, whose marks were 2 powers of ten, 50% and 85%, was missed."], "members": [{"member": "Fe", "note": "[Fe(H₂O)₆]³⁺ + C₄H₄NO₂⁻ ⇌ [Fe(C₄H₅NO₂)(OH)(H₂O)₄]²⁺ + H₂O. Its record lists a doubt.", "ωB97M-V": 6.2, "PBE0-D3(BJ)": 6.4, "r²SCAN-D4": 7.0}, {"member": "Ga", "note": "[Ga(H₂O)₆]³⁺ + C₄H₄NO₂⁻ ⇌ [Ga(C₄H₅NO₂)(OH)(H₂O)₄]²⁺ + H₂O. Its record lists a doubt.", "ωB97M-V": 4.6, "PBE0-D3(BJ)": 5.7, "r²SCAN-D4": 5.4, "CCSD(T)": 5.6}, {"member": "Ru", "note": "[Ru(H₂O)₆]³⁺ + C₄H₄NO₂⁻ ⇌ [Ru(C₄H₄NO₂)(H₂O)₅]²⁺ + H₂O. Its record lists a doubt.", "ωB97M-V": 14.3, "PBE0-D3(BJ)": 15.7, "r²SCAN-D4": 15.3}, {"member": "In", "note": "[In(H₂O)₆]³⁺ + C₄H₄NO₂⁻ ⇌ [In(C₄H₄NO₂)(H₂O)₅]²⁺ + H₂O. Its record lists a doubt.", "ωB97M-V": 9.1, "PBE0-D3(BJ)": 10.8, "r²SCAN-D4": 9.6, "CCSD(T)": 9.3}], "agreement": {"margin": 0.5, "all methods": {"on_each_member's_sign": {"agree": 4, "disagree": 0}, "on_each_pair's_order": {"agree": 6, "disagree": 0}}, "PBE0-D3(BJ) against ωB97M-V": {"on_each_member's_sign": {"agree": 4, "disagree": 0}, "on_each_pair's_order": {"agree": 6, "disagree": 0}, "mean_difference": 1.1, "mean_absolute_difference_as_percent_of_the_mean_size": 12.9, "mean_absolute_difference_in_changes_between_members_as_percent_of_their_mean_size": 15.0}, "r²SCAN-D4 against ωB97M-V": {"on_each_member's_sign": {"agree": 4, "disagree": 0}, "on_each_pair's_order": {"agree": 6, "disagree": 0}, "mean_difference": 0.775, "mean_absolute_difference_as_percent_of_the_mean_size": 9.1, "mean_absolute_difference_in_changes_between_members_as_percent_of_their_mean_size": 4.7}, "CCSD(T) against ωB97M-V": {"on_each_member's_sign": {"agree": 2, "disagree": 0}, "on_each_pair's_order": {"agree": 1, "disagree": 0}, "mean_difference": 0.6, "mean_absolute_difference_as_percent_of_the_mean_size": 8.8, "mean_absolute_difference_in_changes_between_members_as_percent_of_their_mean_size": 17.8}}}, {"quantity": "log₁₀ K of binding, with no outer waters", "methods_and_checks": ["Single points in def2-TZVPD and SMD water, with any CCSD(T) in a local approximation (DLPNO) and near its basis limit, on B3LYP-D4's structures and vibrations of the lowest forms that a learned potential proposed, at 25 °C. Each species' form was chosen by ωB97M-V, allowing for outer waters, and so needn't be its lowest without them, or in another method. Against 553 binding constants that were measured, or follow from measured constants, ωB97M-V's values with no outer waters were 9.3 powers of ten off on average (185% of their mean size), with a mean error of +9.3. The other methods' average misses were: PBE0-D3(BJ) 10.0, r²SCAN-D4 10.1, LC-ωPBE-D3(BJ) 10.4, CCSD(T) 9.1 (on 188). Between like-charged cases that differ only in the ion or the ligand, the 2741 changes were off by 121% of their measured mean size, and 93% of the 1754 of a power of ten or more had the right sign. Within one oxidation state, the 2708 changes were off by 120% of their measured mean size, and 93% of the 1736 of a power of ten or more had the right sign. The check of ωB97M-V, whose marks were 2 powers of ten, 50% and 85%, was missed."], "members": [{"member": "Fe", "note": "[Fe(H₂O)₆]³⁺ + C₄H₄NO₂⁻ ⇌ [Fe(C₄H₅NO₂)(OH)(H₂O)₄]²⁺ + H₂O. Its record lists a doubt.", "ωB97M-V": 19.1, "PBE0-D3(BJ)": 19.8, "r²SCAN-D4": 20.7, "LC-ωPBE-D3(BJ)": 20.7}, {"member": "Ga", "note": "[Ga(H₂O)₆]³⁺ + C₄H₄NO₂⁻ ⇌ [Ga(C₄H₅NO₂)(OH)(H₂O)₄]²⁺ + H₂O. Its record lists a doubt.", "ωB97M-V": 15.3, "PBE0-D3(BJ)": 15.7, "r²SCAN-D4": 15.6, "LC-ωPBE-D3(BJ)": 16.2, "CCSD(T)": 16.2}, {"member": "Ru", "note": "[Ru(H₂O)₆]³⁺ + C₄H₄NO₂⁻ ⇌ [Ru(C₄H₄NO₂)(H₂O)₅]²⁺ + H₂O. Its record lists a doubt.", "ωB97M-V": 23.0, "PBE0-D3(BJ)": 25.5, "r²SCAN-D4": 25.9, "LC-ωPBE-D3(BJ)": 24.8}, {"member": "In", "note": "[In(H₂O)₆]³⁺ + C₄H₄NO₂⁻ ⇌ [In(C₄H₄NO₂)(H₂O)₅]²⁺ + H₂O. Its record lists a doubt.", "ωB97M-V": 15.6, "PBE0-D3(BJ)": 17.0, "r²SCAN-D4": 16.5, "LC-ωPBE-D3(BJ)": 16.6, "CCSD(T)": 15.8}], "agreement": {"margin": 0.5, "all methods": {"on_each_member's_sign": {"agree": 4, "disagree": 0}, "on_each_pair's_order": {"agree": 5, "disagree": 0, "too_close_to_tell": 1}}, "PBE0-D3(BJ) against ωB97M-V": {"on_each_member's_sign": {"agree": 4, "disagree": 0}, "on_each_pair's_order": {"agree": 5, "disagree": 0, "too_close_to_tell": 1}, "mean_difference": 1.25, "mean_absolute_difference_as_percent_of_the_mean_size": 6.8, "mean_absolute_difference_in_changes_between_members_as_percent_of_their_mean_size": 26.3}, "r²SCAN-D4 against ωB97M-V": {"on_each_member's_sign": {"agree": 4, "disagree": 0}, "on_each_pair's_order": {"agree": 5, "disagree": 0, "too_close_to_tell": 1}, "mean_difference": 1.42, "mean_absolute_difference_as_percent_of_the_mean_size": 7.8, "mean_absolute_difference_in_changes_between_members_as_percent_of_their_mean_size": 32.0}, "LC-ωPBE-D3(BJ) against ωB97M-V": {"on_each_member's_sign": {"agree": 4, "disagree": 0}, "on_each_pair's_order": {"agree": 5, "disagree": 0, "too_close_to_tell": 1}, "mean_difference": 1.32, "mean_absolute_difference_as_percent_of_the_mean_size": 7.3, "mean_absolute_difference_in_changes_between_members_as_percent_of_their_mean_size": 12.4}, "CCSD(T) against ωB97M-V": {"on_each_member's_sign": {"agree": 2, "disagree": 0}, "on_each_pair's_order": {"agree": 0, "disagree": 0, "too_close_to_tell": 1}, "mean_difference": 0.55, "mean_absolute_difference_as_percent_of_the_mean_size": 3.6, "mean_absolute_difference_in_changes_between_members_as_percent_of_their_mean_size": null}}}, {"quantity": "the product's shortest bond from the centre to that ligand, in Å", "methods_and_checks": ["B3LYP-D4 in C-PCM water, with no outer waters. Each species' form was chosen by ωB97M-V, allowing for outer waters, and so needn't be its lowest without them, or in another method."], "members": [{"member": "Fe", "note": "In [Fe(C₄H₅NO₂)(OH)(H₂O)₄]²⁺.", "B3LYP-D4": 2.053}, {"member": "Ga", "note": "In [Ga(C₄H₅NO₂)(OH)(H₂O)₄]²⁺.", "B3LYP-D4": 2.023}, {"member": "Ru", "note": "In [Ru(C₄H₄NO₂)(H₂O)₅]²⁺.", "B3LYP-D4": 2.071}, {"member": "In", "note": "In [In(C₄H₄NO₂)(H₂O)₅]²⁺.", "B3LYP-D4": 2.186}]}]}